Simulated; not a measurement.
{"formula": "Mg2NiIn8", "space_group": "P4/mmm", "property": "relaxed structure and formation energy", "method": {"name": "r²SCAN", "program": "dft", "known_error": "On alloys and other crystals with few anions or none in our tests, it missed measured formation enthalpies by 0.05 eV per atom and volumes by 1.5% on average. Its competing phases and elements may have used any of our builds. Put on one zero, their energies agreed within 0.13 meV per atom in nine of ten, but about one magnetic run in fifty ended in another state."}, "notes": ["A learned potential took the relaxation's first steps, and DFT finished it. No distortion of lower symmetry was looked for, except any that an order of spins or orbitals brings, so the crystal may be unstable against one.", "The hull is built from a list of measured and predicted phases of these elements, in the same method. Most of those were relaxed by a learned potential and then loosely by DFT, which in a few left the potential's cell as it was.", "In our tests the cohesive energies of 22 transition metals missed by 0.4 eV per atom on average, and a compound carries its elements' errors in proportion.", "The states at the Fermi level are averaged over about 0.1 eV.", "A label such as In1 counts that element's sites, in the structure's order.", "The formation energy is relative to hcp Mg, ferromagnetic fcc Ni and tetragonal In.", "Our list of phases has no other structure of this formula, so none was compared."], "values": {"formation_energy_eV_per_atom": -0.081, "energy_above_hull_meV_per_atom": 35, "cohesive_energy_eV_per_atom": 2.56, "band_gap_eV": 0.0, "states_at_fermi_level_per_eV_per_atom": 0.41, "unenhanced_sommerfeld_coefficient_mJ_per_K2_per_mol_of_atoms": 0.96, "density_g_per_cm3": 6.79, "volume_Å3_per_atom": 22.81, "magnetic_order": "none", "dimensions_of_bonding": 3, "is_polar": false, "nearest_neighbours_Å": {"Ni–In": 2.7, "In–In": 3.01, "Mg–In": 3.18}, "neighbours": {"Mg": "12 In (4 at 3.18, 4 at 3.25 and 4 at 3.26 Å) [cuboctahedron]", "Ni": "8 In at 2.70 Å [cube]", "In1": "8 In (4 at 3.18 and 4 at 3.30 Å) and 4 Mg at 3.26 Å [cuboctahedron]", "In2": "4 Mg at 3.18 Å and 8 In (4 at 3.21 and 4 at 3.30 Å) [cuboctahedron]", "In3": "2 Ni at 2.70 Å (112° apart), 7 In (1 at 3.01, 4 at 3.18 and 2 at 3.21 Å) and 2 Mg at 3.25 Å"}, "shortest_distances_of_other_pairs_Å": {"Mg–Ni": 3.85}, "lowest_mixture_of_other_formulas": [{"formula": "Mg2In5", "space_group": "P4/mbm", "share_of_atoms": 0.636, "formation_energy_eV_per_atom": -0.096, "structure_is_by_analogy": true}, {"formula": "Ni3In7", "space_group": "Im-3m", "share_of_atoms": 0.303, "formation_energy_eV_per_atom": -0.183, "structure_is_from": "the Materials Project"}, {"formula": "In", "share_of_atoms": 0.061}], "energy_above_that_mixture_meV_per_atom": 35}, "structure": {"cell": {"a": 4.494, "c": 12.421}, "sites": [["Mg", "2g", 0, 0, 0.3104], ["Ni", "1a", 0, 0, 0], ["In", "2e", 0, 0.5, 0.5], ["In", "2h", 0.5, 0.5, 0.3052], ["In", "4i", 0, 0.5, 0.1211]], "relaxed_in": "r²SCAN", "before_relaxation": {"source": "a calculated one from the Alexandria database", "space_group": "P4/mmm", "cell": {"a": 4.603, "c": 12.415}, "sites": [["Mg", "2g", 0, 0, 0.3124], ["Ni", "1a", 0, 0, 0], ["In", "2e", 0, 0.5, 0.5], ["In", "2h", 0.5, 0.5, 0.3055], ["In", "4i", 0, 0.5, 0.1222]]}}, "notes_on_the_results": {"notes": ["The relaxed crystal is itself among the listed phases, one from Alexandria.", "No lower state came from starting with parallel or opposed spins."]}, "run_times": {"relaxation_and_ground_state": ["The learned potential PET-OMat, first guess at the structure, which DFT may not use (11 atoms): 6 s on 4 vCPUs (Intel Xeon).", "r²SCAN single point, 6 runs: from 6 s (11 atoms, 128 k-points, light settings) to 27 s (11 atoms, 128 k-points, spin-polarised, light settings) on 4 vCPUs, summing to 1.8 min.", "r²SCAN single point, 2 runs (22 atoms, 64 k-points, spin-polarised, light settings): 10 to 21 s each on 16 vCPUs.", "r²SCAN relaxation (11 atoms, 144 k-points, 7 steps): 9 s on 16 vCPUs (Intel Xeon Platinum 8488C).", "r²SCAN relaxation (11 atoms, 384 k-points, 6 steps): 39 s on 4 vCPUs (AMD EPYC 9R45).", "r²SCAN single point with band energies (11 atoms, 196 k-points, bands at 111 k-points): 27 s on 4 vCPUs (Intel Xeon 6975P-C).", "Together these used 23 vCPU-minutes."]}}